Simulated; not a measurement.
{"series": "Cs through openings in monolayer 1H-MoS₂", "what_changes": "the opening", "about": "These values are gathered from the members' own records, and the series may have further members that aren't given here. A pair of members is compared in the methods that have both. The methods disagree on it if two put it in opposite orders, each by more than any stated margin, and it's otherwise too close to tell if one is within that margin. Signs are counted likewise. A percentage is null where the mean size is within the margin. Agreement between methods doesn't show that they're right.", "quantities": [{"quantity": "the barrier for one neutral atom to pass through, from where it lands on the upper face (0 where it falls into the opening; a low one can hide a deep trap, as it leaves out the energy to get away), in eV", "methods_and_checks": ["Plane-wave PAW DFT in our DFT code, on a neutral, free-standing sheet. r²SCAN+rVV10 (in TaS₂ and NbS₂, rev-vdW-DF2) relaxed the minima and paths, which the learned potential PET-MAD-S 1.6 proposed, and the other functionals are single points at its structures. The barriers are unchecked, as we found no measured one for a metal's passage through a known opening. Against related measurements, mostly on supported sheets or bulk crystals, r²SCAN+rVV10 missed two of our marks. Taking a top under the free atom's energy plus 0.3 eV as passable, it gave 4 of 5 reported outcomes (3 of them inferred with DFT's help), but not the only one that was blocked, Au at bilayer silica. For K on graphene it gave a binding 46% (0.46 eV) stronger, and a height just over 7% lower, than those on graphite, against marks of 25% and 7%. It met our marks on 6 bond lengths in graphene's holes (1.2% off on average; 4 are EXAFS fits of N-doped carbon powders) and on adatoms' sites and magnetism (5 of 6 right, but not Co's site). The search can miss a lower path or minimum. A second one, with other random starts and twice the effort, moved 5 of 58 random cases' barriers by over 0.1 eV: one down by 0.4 eV (53%), and four up by 8 to 14%. Another learned potential led DFT to a barrier over 0.1 eV lower in 2 of 27 (by 4 to 5%), and to such a deeper minimum in 1 of 28 (by 7% of its binding). Cells about twice as large moved 10 barriers by 0.05 eV on average (1.5% of their mean, but 45% of the smallest), and their binding energies by up to 7%, though the cases that depend most on the k-mesh weren't among them. In 4 cases VASP, on the same structures, differed by up to 0.02 eV in the barrier (at most 8%) and up to 0.13 eV in the binding energy (29% of that one)."], "members": [{"member": "Nb in place of one Mo", "r²SCAN+rVV10": 15.6, "HSE06+rVV10": 14.86, "rev-vdW-DF2": 14.9, "RPBE": 15.65}, {"member": "O in place of both S atoms of one column", "r²SCAN+rVV10": 12.63, "HSE06+rVV10": 11.49, "rev-vdW-DF2": 12.22, "RPBE": 12.93}, {"member": "O in place of one S of the upper face", "r²SCAN+rVV10": 13.55, "HSE06+rVV10": 12.54, "rev-vdW-DF2": 13.03, "RPBE": 13.65}, {"member": "Re in place of one Mo", "note": "In r²SCAN+rVV10 the cell's moment is 0 μB at the upper landing and 2 at the top, so the barrier assumes that the spin changes freely on the way.", "r²SCAN+rVV10": 13.47, "HSE06+rVV10": 12.6, "rev-vdW-DF2": 12.89, "RPBE": 13.59}, {"member": "a 21.8° tilt boundary of pentagons and heptagons, with Mo–Mo bonds", "r²SCAN+rVV10": 8.19, "HSE06+rVV10": 7.0, "rev-vdW-DF2": 8.15, "RPBE": 8.86}, {"member": "a 21.8° tilt boundary of pentagons and heptagons, with S–S bonds", "r²SCAN+rVV10": 10.14, "HSE06+rVV10": 9.78, "rev-vdW-DF2": 9.44, "RPBE": 10.26}, {"member": "no defect", "r²SCAN+rVV10": 14.05, "HSE06+rVV10": 13.24, "rev-vdW-DF2": 13.4, "RPBE": 14.12}, {"member": "one Mo vacancy", "r²SCAN+rVV10": 5.74, "HSE06+rVV10": 5.02, "rev-vdW-DF2": 5.42, "RPBE": 6.06}, {"member": "one S vacancy in the upper face", "r²SCAN+rVV10": 11.98, "HSE06+rVV10": 11.19, "rev-vdW-DF2": 11.53, "RPBE": 12.07}, {"member": "two S vacancies, one in each face and as close as they can be", "note": "In r²SCAN+rVV10 the cell's moment is 1 μB at the upper landing and 3 at the top, so the barrier assumes that the spin changes freely on the way.", "r²SCAN+rVV10": 8.68, "HSE06+rVV10": 7.57, "rev-vdW-DF2": 8.78, "RPBE": 9.4}, {"member": "two neighbouring S vacancies in the upper face", "r²SCAN+rVV10": 11.84, "HSE06+rVV10": 10.91, "rev-vdW-DF2": 11.63, "RPBE": 12.13}, {"member": "a vacancy of one Mo and three of its S neighbours (cut from the upper face)", "r²SCAN+rVV10": 5.28, "HSE06+rVV10": 4.89, "rev-vdW-DF2": 5.08, "RPBE": 5.41}, {"member": "two neighbouring empty S columns", "r²SCAN+rVV10": 5.77, "HSE06+rVV10": 4.83, "rev-vdW-DF2": 5.8, "RPBE": 6.51}, {"member": "three empty S columns about one ring", "r²SCAN+rVV10": 6.09, "HSE06+rVV10": 5.2, "rev-vdW-DF2": 6.13, "RPBE": 6.92}, {"member": "a vacancy of one Mo and all its six S neighbours", "note": "In r²SCAN+rVV10 the cell's moment is 5 μB at the upper landing and 1 at the top, so the barrier assumes that the spin changes freely on the way. ", "r²SCAN+rVV10": 1.93, "HSE06+rVV10": 1.79, "rev-vdW-DF2": 1.41, "RPBE": 1.94}], "agreement": {"margin": 0.1, "all methods": {"on_each_member's_sign": {"agree": 15, "disagree": 0}, "on_each_pair's_order": {"agree": 101, "disagree": 1, "too_close_to_tell": 3}}, "HSE06+rVV10 against r²SCAN+rVV10": {"on_each_member's_sign": {"agree": 15, "disagree": 0}, "on_each_pair's_order": {"agree": 102, "disagree": 0, "too_close_to_tell": 3}, "mean_difference": -0.802, "mean_absolute_difference_as_percent_of_the_mean_size": 8.3, "mean_absolute_difference_in_changes_between_members_as_percent_of_their_mean_size": 7.1}, "rev-vdW-DF2 against r²SCAN+rVV10": {"on_each_member's_sign": {"agree": 15, "disagree": 0}, "on_each_pair's_order": {"agree": 102, "disagree": 0, "too_close_to_tell": 3}, "mean_difference": -0.342, "mean_absolute_difference_as_percent_of_the_mean_size": 3.8, "mean_absolute_difference_in_changes_between_members_as_percent_of_their_mean_size": 7.0}, "RPBE against r²SCAN+rVV10": {"on_each_member's_sign": {"agree": 15, "disagree": 0}, "on_each_pair's_order": {"agree": 102, "disagree": 0, "too_close_to_tell": 3}, "mean_difference": 0.304, "mean_absolute_difference_as_percent_of_the_mean_size": 3.1, "mean_absolute_difference_in_changes_between_members_as_percent_of_their_mean_size": 6.7}}}, {"quantity": "the atom's binding energy in the deepest minimum that was found at the opening with the sheet's atoms in their places, from the free atom (positive where it binds), in eV", "methods_and_checks": ["Plane-wave PAW DFT in our DFT code, on a neutral, free-standing sheet. r²SCAN+rVV10 (in TaS₂ and NbS₂, rev-vdW-DF2) relaxed the minima and paths, which the learned potential PET-MAD-S 1.6 proposed, and the other functionals are single points at its structures. The barriers are unchecked, as we found no measured one for a metal's passage through a known opening. Against related measurements, mostly on supported sheets or bulk crystals, r²SCAN+rVV10 missed two of our marks. Taking a top under the free atom's energy plus 0.3 eV as passable, it gave 4 of 5 reported outcomes (3 of them inferred with DFT's help), but not the only one that was blocked, Au at bilayer silica. For K on graphene it gave a binding 46% (0.46 eV) stronger, and a height just over 7% lower, than those on graphite, against marks of 25% and 7%. It met our marks on 6 bond lengths in graphene's holes (1.2% off on average; 4 are EXAFS fits of N-doped carbon powders) and on adatoms' sites and magnetism (5 of 6 right, but not Co's site). The search can miss a lower path or minimum. A second one, with other random starts and twice the effort, moved 5 of 58 random cases' barriers by over 0.1 eV: one down by 0.4 eV (53%), and four up by 8 to 14%. Another learned potential led DFT to a barrier over 0.1 eV lower in 2 of 27 (by 4 to 5%), and to such a deeper minimum in 1 of 28 (by 7% of its binding). Cells about twice as large moved 10 barriers by 0.05 eV on average (1.5% of their mean, but 45% of the smallest), and their binding energies by up to 7%, though the cases that depend most on the k-mesh weren't among them. In 4 cases VASP, on the same structures, differed by up to 0.02 eV in the barrier (at most 8%) and up to 0.13 eV in the binding energy (29% of that one)."], "members": [{"member": "Nb in place of one Mo", "r²SCAN+rVV10": 4.01, "HSE06+rVV10": 4.12, "rev-vdW-DF2": 3.71, "RPBE": 3.29}, {"member": "O in place of both S atoms of one column", "r²SCAN+rVV10": 2.67, "HSE06+rVV10": 2.66, "rev-vdW-DF2": 2.31, "RPBE": 1.74}, {"member": "O in place of one S of the upper face", "r²SCAN+rVV10": 2.7, "HSE06+rVV10": 2.69, "rev-vdW-DF2": 2.34, "RPBE": 1.74}, {"member": "Re in place of one Mo", "r²SCAN+rVV10": 2.19, "HSE06+rVV10": 2.21, "rev-vdW-DF2": 1.87, "RPBE": 1.4}, {"member": "a 21.8° tilt boundary of pentagons and heptagons, with Mo–Mo bonds", "r²SCAN+rVV10": 3.64, "HSE06+rVV10": 3.78, "rev-vdW-DF2": 3.23, "RPBE": 2.73}, {"member": "a 21.8° tilt boundary of pentagons and heptagons, with S–S bonds", "r²SCAN+rVV10": 3.4, "HSE06+rVV10": 3.51, "rev-vdW-DF2": 2.97, "RPBE": 2.49}, {"member": "no defect", "r²SCAN+rVV10": 2.18, "HSE06+rVV10": 2.18, "rev-vdW-DF2": 1.84, "RPBE": 1.38}, {"member": "one Mo vacancy", "r²SCAN+rVV10": 3.78, "HSE06+rVV10": 3.91, "rev-vdW-DF2": 3.38, "RPBE": 2.96}, {"member": "one S vacancy in the upper face", "r²SCAN+rVV10": 3.29, "HSE06+rVV10": 3.39, "rev-vdW-DF2": 2.88, "RPBE": 2.37}, {"member": "two S vacancies, one in each face and as close as they can be", "r²SCAN+rVV10": 3.26, "HSE06+rVV10": 3.34, "rev-vdW-DF2": 2.87, "RPBE": 2.36}, {"member": "two neighbouring S vacancies in the upper face", "r²SCAN+rVV10": 3.31, "HSE06+rVV10": 3.37, "rev-vdW-DF2": 2.95, "RPBE": 2.46}, {"member": "a vacancy of one Mo and three of its S neighbours (cut from the upper face)", "r²SCAN+rVV10": 3.31, "HSE06+rVV10": 3.32, "rev-vdW-DF2": 2.97, "RPBE": 2.49}, {"member": "two neighbouring empty S columns", "r²SCAN+rVV10": 3.56, "HSE06+rVV10": 3.7, "rev-vdW-DF2": 3.17, "RPBE": 2.69}, {"member": "three empty S columns about one ring", "r²SCAN+rVV10": 3.66, "HSE06+rVV10": 3.54, "rev-vdW-DF2": 3.49, "RPBE": 3.02}, {"member": "a vacancy of one Mo and all its six S neighbours", "r²SCAN+rVV10": 3.81, "HSE06+rVV10": 3.76, "rev-vdW-DF2": 3.51, "RPBE": 3.01}], "agreement": {"margin": 0.1, "all methods": {"on_each_member's_sign": {"agree": 15, "disagree": 0}, "on_each_pair's_order": {"agree": 84, "disagree": 4, "too_close_to_tell": 17}}, "HSE06+rVV10 against r²SCAN+rVV10": {"on_each_member's_sign": {"agree": 15, "disagree": 0}, "on_each_pair's_order": {"agree": 88, "disagree": 0, "too_close_to_tell": 17}, "mean_difference": 0.0473, "mean_absolute_difference_as_percent_of_the_mean_size": 2.2, "mean_absolute_difference_in_changes_between_members_as_percent_of_their_mean_size": 14.0}, "rev-vdW-DF2 against r²SCAN+rVV10": {"on_each_member's_sign": {"agree": 15, "disagree": 0}, "on_each_pair's_order": {"agree": 87, "disagree": 1, "too_close_to_tell": 17}, "mean_difference": -0.352, "mean_absolute_difference_as_percent_of_the_mean_size": 10.8, "mean_absolute_difference_in_changes_between_members_as_percent_of_their_mean_size": 10.7}, "RPBE against r²SCAN+rVV10": {"on_each_member's_sign": {"agree": 15, "disagree": 0}, "on_each_pair's_order": {"agree": 89, "disagree": 0, "too_close_to_tell": 16}, "mean_difference": -0.843, "mean_absolute_difference_as_percent_of_the_mean_size": 25.9, "mean_absolute_difference_in_changes_between_members_as_percent_of_their_mean_size": 15.2}}}]}